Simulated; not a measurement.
{"formula": "SiC", "space_group": "P6_3mc", "property": "point defect", "of": {"defect": "As on Si's site", "site": ["Si", "2a", 0, 0, 0]}, "method": {"name": "r²SCAN supercell at one k-point, searched from several starting structures in PBEsol, corrected for its size, and set against HSE06's band edges, with the energies of the states that are stable or nearly so from a larger supercell of 184 atoms", "program": "VASP 6.6.1, with our DFT code for the band edges and the permittivity, and pydefect 0.10.1 for the correction", "known_error": "Twenty donors' levels were 0.15 eV from measured ones on average, but the seven deeper than 0.1 eV were 0.4 off and the worst 1.4; formation energies were 0.5 eV off for Schottky and Frenkel pairs, nearly all in halides, and a like calculation of neutral oxygen vacancies was 0.8 eV off; those tests had no larger supercell."}, "notes": ["A DX centre isn't ruled out, since the search has missed that deep state of charge −1 in other such donors. Only the nearest neighbours are listed, so longer bonds may be left out. An element's sites are numbered in the order in which the structure lists them. HSE06 often makes so wide a gap too narrow, by a few tenths of an eV or, in the widest, by over 2 eV, so levels may lie further from one edge or both than is given, and one just inside the true gap may be missed. The edges' error also passes into the formation energies of charged states, and of those with a shallow or localised carrier.", "The remaining notes are on the crystal's structure and ground state.", "A crystal with this formula and space group has been made, but this one began from another, predicted structure, and needn't have the same arrangement of atoms.", "The gap in r²SCAN is typically 20 to 30% too narrow, by our tests."], "caution": "The crystal's structure or ground state is in some doubt; see the notes after the results.", "structure": {"cell": {"a": 3.078, "c": 10.076}, "sites": [["Si", "2a", 0, 0, 0], ["Si", "2b", "1/3", "2/3", 0.2501], ["C", "2a", 0, 0, 0.1874], ["C", "2b", "1/3", "2/3", 0.4381]], "relaxed_in": "r²SCAN", "starting_structure": "a calculated one from the Alexandria database"}, "values": {"host_band_gap_eV": 3.14, "stable_charges": [1, 0], "further_charges_may_be_stable": true, "transition_levels": [{"charges": "+1/0", "above_valence_band_eV": 3.09, "below_conduction_band_eV": 0.05, "kind": "shallow donor"}], "formation_energy_with_fermi_level_at_valence_band_top_eV": {"+1": 0.13, "0": 3.22}, "formation_energy_with_fermi_level_in_mid_gap_eV": 1.7, "growth_for_these_energies": {"favours_the_defect": "most", "chemical_potentials_from_elements_at_0_K_eV": {"As": 0.0, "Si": -0.6}, "in_equilibrium_with": ["elemental As", "elemental C"]}}, "measured": ["Measured on SiC (4H, P63mc): defect level below the conduction band 67 meV, or 0.067 eV (for As, donor, hexagonal site, Hall effect).", "Measured on SiC (4H, P63mc): defect level below the conduction band 127 meV (for As, donor, cubic site).", "Measured on SiC (4H, P63mc): defect level below the conduction band 127 meV, or 0.127 eV (for As, donor, cubic site).", "Measured on SiC (4H, P63mc): defect level below the conduction band 66.8 meV (for As, donor, hexagonal site).", "Measured on SiC (4H, P63mc): defect level below the conduction band 67 meV (for As, donor, hexagonal site, Hall effect)."], "ground_state": {"method": "r²SCAN", "program": "our DFT code", "energy_above_hull_meV_per_atom": 0, "magnetic_order": "none"}, "notes_on_the_results": {"notes": ["Charges from +1 to −1 were calculated, in a supercell of 96 atoms whose images lie 10.1 Å apart. There, at one mean-value k-point, away from Γ, VASP relaxed 16 defect structures with PBEsol, and then, with r²SCAN, the best at each charge that the defect held. A relaxation stops, often at its first step in the second functional, once it is predicted to gain under 4 meV more in the first or 8 meV in the second, and that gain is counted. One that runs out of steps may have up to 50 meV left. The size correction (after Kumagai and Oba) uses a static permittivity of 9.8 to 10.4 by axis. Each of two sites of Si had its own search through the charges. The numbers here are for the site Si1, on which the defect costs least in r²SCAN, to within 0.05 eV, at a charge of +1.", "Aligned by the mean electrostatic potential, HSE06's valence-band top lies 0.49 eV below r²SCAN's, and its conduction-band bottom 0.04 eV above r²SCAN's, whose gap is 2.61 eV with the supercell's settings. Unless it is said below, a deep level stays put while those edges move, so its depth changes by that edge's shift.", "With r²SCAN, VASP also relaxed the states that are stable or nearly so in a larger supercell, of 184 atoms whose images lie 13.0 Å apart, and corrected them likewise. That changed their energies by −0.01 eV at +1. The results include those changes, while the structures and any other state's energy are the first cell's. Counting from the valence-band top, the first cell alone gave (+1/0) shallow, about 0.049 eV from the conduction-band bottom by a hydrogen-like model.", "The level (+1/0) is shallow: no deeper state of its electron was found by a search that began in PBEsol, and a hydrogen-like model with a calculated band mass of 0.35 free-electron masses binds it by roughly 0.049 eV.", "At a charge of +1, it has 4 C at 1.93 Å, where Si had 4 C at 1.88 Å.", "The levels on the other site are only for information, and are from r²SCAN's energies in the first supercell, counted from HSE06's valence-band top. On Si2 it costs as much in mid-gap, and has (+1/0) shallow, about 0.049 eV from the conduction-band bottom by a hydrogen-like model.", "The remaining notes are on the crystal's structure and ground state.", "Another structure of this formula is level with the crystal within the error of its estimate. The estimate rests on a stored DFT result in VASP's r²SCAN, shifted by a fit to the scale of our DFT code's r²SCAN. Only the shift depends on a structure that a learned potential relaxed."]}, "run_times": {"this_property": ["Our DFT code, r²SCAN single point (8 atoms, 192 k-points): 10 s on 4 vCPUs (Intel Xeon).", "Our DFT code, HSE06 single point with band energies (8 atoms, 192 k-points, bands at 2 k-points): 10 s on 16 vCPUs (Intel Xeon).", "Our DFT code, r²SCAN single point with band energies (8 atoms, 300 k-points, bands at 4 k-points): 7 s on 4 vCPUs (Intel Xeon).", "Our DFT code, r²SCAN DFPT Γ-point phonons, permittivity and Born charges with their ground state (8 atoms, 192 k-points, 192-point k-mesh for the density and further k-points of its own for the field's response): 13 s on 16 vCPUs (Intel Xeon).", "pydefect, finite-size charge corrections, 17 runs: 2 to 4 s each on 4 vCPUs (AMD EPYC), summing to 51 s.", "Its runs, timed or not, include those on the perfect crystal, and any on an element, but not those behind its hull of competing phases."]}}